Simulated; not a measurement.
{"formula": "La6CoRu", "space_group": "R-3", "property": "plasma frequency and Fermi velocity", "method": {"name": "r²SCAN", "program": "The DFT code and BoltzTraP2 26.3.1", "known_error": "In our tests on 28 metals, its plasma frequencies missed the measured ones by 13% in the median and were mostly too high, most of all in the magnets Fe and FeSn, at 1.7 and 2.6 times the measured."}, "notes": ["BoltzTraP2 interpolated the bands from 3554 irreducible k-points. The sums over the Fermi surface are at 300 K, without spin–orbit coupling. The plasma frequency is Drude's, unscreened. All electrons are taken to have one mean free path λ, which isn't calculated. Correlations that make electrons heavier are left out.", "The remaining notes are on the crystal's structure and ground state.", "r²SCAN puts the magnetic metals Cr, Fe and Co too low in energy beside many of their compounds, so one that has been made can seem unstable, most of all where that element is among its competing phases."], "values": {"plasma_frequency_eV": 2.39, "rms_fermi_velocity_1e5_m_per_s": 2.93, "resistivity_times_mean_free_path_1e-16_ohm_m2": 27.0, "lowest_plasma_frequency_eV": 2.27, "highest_plasma_frequency_eV": 2.61, "resistivity_times_mean_free_path_along_best_axis_1e-16_ohm_m2": 23.2, "resistivity_times_mean_free_path_along_worst_axis_1e-16_ohm_m2": 29.5}, "structure": {"cell": {"a": 6.856, "c": 19.859}, "sites": [["La", "18f", 0.0036, 0.3294, 0.0826], ["Co", "3a", 0, 0, 0], ["Ru", "3b", 0, 0, 0.5]], "relaxed_in": "r²SCAN", "starting_structure": "a calculated one from the Alexandria database"}, "ground_state": {"method": "r²SCAN", "program": "dft", "energy_above_hull_meV_per_atom": 79, "magnetic_order": "none"}, "notes_on_the_results": {"notes": ["The plasma frequency is 2.27 eV in the ab plane and 2.61 along c, with a root mean square of 2.39. On their own k-mesh, these sums have 0.85 states per eV and atom at the Fermi level.", "The resistivity times λ is 29.5 × 10⁻¹⁶ Ω m² in the ab plane and 23.2 along c, with a harmonic mean of 27.0."]}, "run_times": {"this_property": ["r²SCAN single point with band energies, 10 runs (8 atoms, 196 k-points): from 10 s (bands at 56 k-points) to 63 s (bands at 1,777 k-points) on 16 vCPUs (AMD EPYC), summing to 5.2 min.", "BoltzTraP2, band interpolation and Boltzmann transport, 4 runs (8 atoms, 7 bands): from 3 s (56 irreducible k-points) to 9 s (1,074 irreducible k-points) on 4 vCPUs (AMD EPYC), summing to 19 s.", "BoltzTraP2, band interpolation and Boltzmann transport (8 atoms, 7 bands, 3,554 irreducible k-points): 3.1 min on 32 vCPUs (AMD EPYC).", "Together these used 3.1 vCPU-hours."]}}